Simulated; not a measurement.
{"formula": "ZrCo2Ni4", "space_group": "I4/mmm", "property": "Bader charges", "method": {"name": "r²SCAN, with Bader's analysis of the density", "program": "our DFT code", "known_error": "In our tests on over 100 crystals, our DFT code's and VASP's mean charges of an element differed by 0.01 e in the median, and by about 0.3 e at most, in perchlorates, where our DFT code's match a calculation with all the electrons."}, "notes": ["A Bader charge is not an oxidation state: in a salt it's usually smaller, and in an alloy it also counts how the atoms share the space.", "Our own script averages the atoms' charges, and gives any maximum of the density on a bond between two like atoms of a non-metal or metalloid to those atoms.", "Electrons between the atoms, as in an electride, count as an atom's unless the density has a maximum there.", "The remaining notes are on the crystal's structure and ground state.", "r²SCAN puts the magnetic metals Cr, Fe and Co too low in energy beside many of their compounds, so one that has been made can seem unstable, most of all where that element is among its competing phases.", "r²SCAN can give a metal moments that are too large, or that the real one lacks, and can choose the wrong order."], "values": {"mean_charges_e": {"Zr": 1.7, "Co": 0.05, "Ni": -0.45}, "mean_basin_volumes_Å3": {"Zr": 12.7, "Co": 11.2, "Ni": 12.4}}, "structure": {"cell": {"a": 6.054, "c": 4.627}, "sites": [["Zr", "2a", 0, 0, 0], ["Co", "4d", 0, 0.5, 0.25], ["Ni", "8h", 0.3046, 0.3046, 0]], "relaxed_in": "r²SCAN", "starting_structure": "a calculated one from the Alexandria database"}, "ground_state": {"method": "r²SCAN", "program": "our DFT code", "energy_above_hull_meV_per_atom": 79, "magnetic_order": "ferromagnetic"}, "run_times": {"this_property": ["Our DFT code, r²SCAN single point with Bader charges (7 atoms, 11×11×11 k-mesh, spin-polarised): 2.2 min on 4 vCPUs (Intel Xeon)."]}}